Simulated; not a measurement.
{"material": "amorphous SiO₂/largely crystalline HfO₂ with an oxide layer of 75% Mo and 25% Ti", "family": "dipole layers between amorphous silica and largely crystalline hafnia", "design": {"dopant": "Mo", "codopant": "Ti", "share": 25}, "added_cations_1e14_per_cm2": {"Mo": 5.44, "Ti": 1.81}, "method": "Learned potentials made this structure. NEP89 quenched the two films, and PET-MAD relaxed them, and then, with every mass set to 25 u, melted the middle of the stack at 5000 K, held it at 3200 K for 4.5 ps, cooled it to 1400 K in 9 ps and then to 100 K, and relaxed it. r²SCAN at 500 eV (PAW, Γ point, dipole correction) then relaxed it for up to 12 steps, towards 0.12 eV/Å. Atoms tagged 0 stayed where the potentials put them, and those tagged 2 moved as one body. The undoped stacks' and crystalline oxides' values were calculated beforehand in the DFT code, with the same PAW files. A threshold shift is the vacuum step of a blank, which is the same stack with a layer of HfO₂, less this stack's.", "check_against_measurements": "This method missed its check: for six elements, differences between mean shifts were 0.32 V off, where 0.25 was allowed and predicting no change gives 0.44. That supports a large change's direction, and not its size. The other quantities are unchecked. No measured shift was compared for Mo. Measured with Ti alone, in other stacks: about +0.25 V for 1 nm of its oxide (Maeng et al., Applied Physics Letters 96, 082905, 2010).", "limits": "There is no silicon channel, gate metal or fixed charge, and the layer was put at the interface by hand. The potentials have no explicit long-range electrostatics. PET-MAD's energies favour large dipoles more than r²SCAN's do, so it probably exaggerates differences between layers. The slab's free faces can set its gap. The melt's height is fixed by an assumed volume for each oxide, which the added thickness mostly repeats.", "note": "This is one small glass. Its step scatters from glass to glass by 0.6 to 1.2 V, depending on the layer, so only the mean of many is a prediction. A state's shares are as the DFT code divides it among the atoms, and another division would give other shares.", "zero_of_the_shifts": "The blank only adds HfO₂ to HfO₂, which should shift nothing, yet its vacuum step lies 0.26 ± 0.05 V from that of the stack with no layer, for an unknown cause. So the zero of these shifts is unsure by about that much, and those from the blank were mostly more negative than the measured ones.", "threshold_shift_of_all_cells_V": {"mean": -0.298, "standard_error": 0.073, "cells": 119, "mean_from_the_stack_with_no_layer": -0.015}, "r2SCAN": {"vacuum_step_hafnia_less_silica_eV": -0.886, "slab_gap_eV": 1.837, "highest_filled_state_shares": {"Si": 0.0, "O": 0.95, "Hf": 0.05, "Mo": 0.0, "Ti": 0.0}, "lowest_empty_state_shares": {"Si": 0.01, "O": 0.39, "Hf": 0.01, "Mo": 0.59, "Ti": 0.0}, "threshold_shift_V": -0.594, "largest_force_left_eV_per_angstrom": 0.109, "dopants": {"Mo": {"effective_coordination_number": 4.08, "oxygen_bond_angstrom": 1.787, "share_of_its_oxygens_on_Si": 0.24, "share_of_its_oxygens_on_Hf": 0.4}, "Ti": {"effective_coordination_number": 3.95, "oxygen_bond_angstrom": 1.827, "share_of_its_oxygens_on_Si": 0.62, "share_of_its_oxygens_on_Hf": 0.0}}, "Si_O_Si_bridges": 42, "oxygens_on_one_Si": 12, "O_O_bonds": 0}, "structure_from_the_learned_potentials": {"cell_angstrom": [10.5, 10.5, 30.0], "elements": "Si O Si O O O O O O Si O O Si O O O Si O O O Si O O O Si O O O O O Si O Si Si Si Si Si Si O O O O O Si Si O O O Si O O Si O Si Si O O Si O Si O O O O Si O O O O O Si O O Hf O O O O O O O O Hf Hf O Hf O O Hf O O O O O O O O O Hf Hf Hf Hf Hf Hf Hf O Hf O O O O O Hf Hf Hf Hf O O O Hf O O O Hf O O O Hf O O O O O Hf Hf O O O O Hf O Hf O O O O Mo O O O Mo O O O Mo O O O Mo Ti O Mo O O O O O Ti O Mo O O O O", "tags": "001010011000010001111111000001010000111000110110110101100110010001101110211221221112112121212112221212111221111211212211222211222212122112121221111111111111111111111111111111", "positions_angstrom": [[4.132, 8.754, 5.737], [2.688, 8.373, 5.035], [0.416, 6.352, 13.834], [7.721, 10.191, 6.098], [5.928, 5.4, 17.782], [3.812, 10.216, 6.345], [1.936, 1.716, 5.855], [3.317, 3.565, 9.477], [4.74, 8.829, 13.963], [5.612, 3.394, 6.449], [0.353, 2.418, 7.945], [10.269, 0.332, 6.451], [8.254, 7.881, 8.272], [9.637, 2.672, 10.14], [8.756, 3.938, 7.707], [3.432, 5.638, 8.155], [9.342, 2.672, 8.539], [1.667, 1.555, 10.415], [3.637, 6.999, 11.671], [7.884, 4.162, 12.905], [4.22, 8.281, 10.816], [5.782, 4.081, 10.612], [0.572, 2.831, 12.384], [1.634, 6.333, 9.984], [0.407, 1.832, 6.407], [3.043, 1.366, 8.125], [9.001, 9.326, 8.255], [4.945, 4.82, 6.026], [0.233, 7.231, 5.356], [1.056, 6.867, 12.442], [9.237, 6.753, 5.795], [3.508, 8.07, 9.383], [8.638, 3.799, 6.08], [2.546, 6.866, 8.78], [3.883, 5.871, 6.6], [1.753, 7.31, 5.882], [2.209, 6.244, 11.506], [7.698, 0.178, 15.169], [4.614, 1.716, 10.069], [9.83, 2.774, 5.58], [2.514, 5.866, 5.705], [5.71, 3.415, 8.053], [3.858, 6.726, 19.27], [3.569, 9.686, 13.216], [7.04, 8.724, 5.879], [8.225, 9.164, 11.807], [3.778, 9.634, 11.612], [8.46, 1.379, 8.061], [4.94, 3.253, 9.49], [2.091, 9.236, 13.555], [4.424, 7.41, 6.625], [1.621, 3.855, 13.034], [5.634, 8.903, 5.075], [7.316, 7.984, 11.162], [0.217, 1.889, 11.12], [9.16, 6.843, 7.418], [8.917, 5.226, 5.367], [3.01, 1.951, 9.606], [8.033, 7.423, 9.802], [3.354, 1.25, 6.556], [6.888, 8.104, 7.401], [2.411, 4.694, 11.913], [7.098, 3.296, 5.784], [4.581, 2.198, 6.045], [8.854, 0.055, 7.211], [3.661, 0.696, 13.896], [10.001, 0.563, 11.691], [1.863, 7.658, 7.502], [7.094, 6.858, 12.301], [5.82, 8.382, 10.689], [9.123, 10.164, 12.728], [8.114, 7.74, 5.132], [9.141, 1.532, 24.911], [6.881, 10.394, 20.374], [8.01, 3.09, 19.577], [6.332, 1.529, 24.961], [9.142, 5.034, 24.908], [10.433, 8.056, 20.721], [1.402, 3.28, 23.149], [3.897, 8.53, 24.912], [5.283, 8.19, 17.021], [10.253, 3.338, 18.705], [1.542, 9.872, 18.099], [10.436, 10.279, 24.537], [8.398, 5.805, 18.652], [4.886, 1.466, 18.396], [3.892, 1.537, 24.907], [2.592, 5.014, 21.229], [7.769, 1.531, 23.438], [3.507, 10.425, 18.649], [3.933, 6.78, 22.952], [7.483, 8.999, 15.158], [9.148, 8.532, 24.911], [3.866, 1.692, 16.504], [2.819, 8.205, 21.264], [3.889, 5.034, 24.912], [6.331, 5.03, 24.962], [3.927, 3.287, 22.952], [6.66, 4.654, 19.704], [5.186, 6.781, 24.538], [3.443, 10.257, 20.746], [2.52, 5.032, 23.436], [9.552, 3.53, 20.794], [8.775, 6.862, 20.738], [4.86, 7.059, 21.041], [6.652, 3.281, 23.148], [10.439, 6.781, 24.533], [2.443, 9.458, 16.146], [5.068, 1.038, 20.392], [1.415, 10.179, 20.142], [8.862, 10.421, 19.39], [9.178, 3.28, 22.954], [1.505, 6.815, 20.152], [8.954, 1.55, 18.099], [7.769, 5.031, 23.437], [3.766, 3.426, 20.84], [9.181, 10.279, 22.954], [1.082, 5.031, 24.959], [10.489, 9.281, 16.594], [10.065, 10.294, 20.972], [1.082, 1.53, 24.965], [6.338, 8.532, 24.963], [6.655, 10.28, 23.145], [5.181, 3.281, 24.535], [8.145, 3.417, 16.983], [7.731, 1.256, 21.423], [6.657, 6.782, 23.151], [5.189, 10.279, 24.536], [1.405, 10.281, 23.149], [3.932, 10.278, 22.954], [1.496, 7.937, 18.56], [9.182, 6.782, 22.951], [5.265, 9.024, 20.77], [2.524, 8.532, 23.438], [2.518, 1.531, 23.438], [2.828, 1.62, 21.418], [8.012, 4.97, 21.344], [1.408, 6.783, 23.143], [2.802, 3.163, 13.915], [10.432, 3.28, 24.538], [0.4, 1.048, 17.899], [7.773, 8.531, 23.439], [1.088, 8.529, 24.96], [5.23, 4.914, 21.121], [1.774, 3.224, 16.373], [10.375, 1.754, 21.007], [1.449, 3.529, 18.078], [5.125, 3.323, 19.172], [8.611, 0.82, 16.284], [8.129, 0.587, 13.649], [6.145, 3.802, 12.442], [7.996, 8.747, 21.309], [6.702, 0.747, 18.42], [10.405, 5.474, 20.569], [2.772, 1.76, 15.097], [5.49, 4.988, 13.516], [1.736, 5.188, 18.497], [7.442, 5.884, 15.567], [8.455, 5.141, 16.939], [5.713, 9.152, 15.453], [9.325, 6.46, 13.727], [4.629, 6.598, 17.608], [5.682, 2.269, 12.93], [1.262, 0.938, 15.064], [10.06, 5.319, 16.454], [2.694, 2.712, 19.064], [6.079, 0.425, 15.519], [7.665, 5.865, 13.695], [0.958, 7.259, 15.062], [0.956, 9.097, 15.15], [6.658, 6.768, 20.139], [10.063, 9.424, 13.837], [0.83, 4.815, 14.043], [3.573, 6.032, 16.44]]}, "structure_after_r2SCAN": {"cell_angstrom": [10.5, 10.5, 30.0], "elements": "Si O Si O O O O O O Si O O Si O O O Si O O O Si O O O Si O O O O O Si O Si Si Si Si Si Si O O O O O Si Si O O O Si O O Si O Si Si O O Si O Si O O O O Si O O O O O Si O O Hf O O O O O O O O Hf Hf O Hf O O Hf O O O O O O O O O Hf Hf Hf Hf Hf Hf Hf O Hf O O O O O Hf Hf Hf Hf O O O Hf O O O Hf O O O Hf O O O O O Hf Hf O O O O Hf O Hf O O O O Mo O O O Mo O O O Mo O O O Mo Ti O Mo O O O O O Ti O Mo O O O O", "tags": "001010011000010001111111000001010000111000110110110101100110010001101110211221221112112121212112221212111221111211212211222211222212122112121221111111111111111111111111111111", "positions_angstrom": [[4.132, 8.754, 5.737], [2.688, 8.373, 5.035], [0.334, 6.336, 13.814], [7.721, 10.191, 6.098], [5.596, 5.228, 17.701], [3.812, 10.216, 6.345], [1.936, 1.716, 5.855], [3.335, 3.566, 9.49], [4.623, 8.745, 13.961], [5.612, 3.394, 6.449], [0.353, 2.418, 7.945], [10.269, 0.332, 6.451], [8.254, 7.881, 8.272], [9.633, 2.697, 10.134], [8.756, 3.938, 7.707], [3.432, 5.638, 8.155], [9.342, 2.672, 8.539], [1.658, 1.56, 10.408], [3.613, 7.004, 11.66], [7.83, 4.176, 12.951], [4.178, 8.298, 10.814], [5.825, 4.025, 10.612], [0.561, 2.844, 12.365], [1.646, 6.308, 9.983], [0.407, 1.832, 6.407], [3.043, 1.366, 8.125], [9.001, 9.326, 8.255], [4.945, 4.82, 6.026], [0.233, 7.231, 5.356], [1.008, 6.827, 12.428], [9.237, 6.753, 5.795], [3.484, 8.081, 9.374], [8.638, 3.799, 6.08], [2.546, 6.866, 8.78], [3.883, 5.871, 6.6], [1.753, 7.31, 5.882], [2.192, 6.231, 11.518], [7.534, 0.138, 15.092], [4.606, 1.691, 10.061], [9.83, 2.774, 5.58], [2.514, 5.866, 5.705], [5.71, 3.415, 8.053], [3.498, 6.572, 19.167], [3.459, 9.624, 13.225], [7.04, 8.724, 5.879], [8.15, 9.217, 11.725], [3.707, 9.63, 11.621], [8.46, 1.379, 8.061], [4.957, 3.226, 9.496], [2.006, 9.105, 13.56], [4.424, 7.41, 6.625], [1.586, 3.861, 13.058], [5.634, 8.903, 5.075], [7.26, 8.011, 11.126], [0.204, 1.901, 11.112], [9.16, 6.843, 7.418], [8.917, 5.226, 5.367], [3.006, 1.954, 9.605], [7.997, 7.418, 9.79], [3.354, 1.25, 6.556], [6.888, 8.104, 7.401], [2.428, 4.694, 11.966], [7.098, 3.296, 5.784], [4.581, 2.198, 6.045], [8.854, 0.055, 7.211], [3.506, 0.634, 13.887], [9.954, 0.593, 11.674], [1.863, 7.658, 7.502], [7.031, 6.885, 12.26], [5.772, 8.426, 10.656], [9.041, 10.188, 12.674], [8.114, 7.74, 5.132], [8.707, 1.328, 24.869], [6.469, 10.175, 20.327], [7.618, 2.901, 19.54], [5.898, 1.326, 24.919], [8.708, 4.83, 24.867], [10.008, 7.861, 20.662], [0.968, 3.077, 23.108], [3.463, 8.327, 24.87], [5.091, 8.074, 16.998], [9.858, 3.211, 18.68], [1.157, 9.73, 18.095], [10.002, 10.075, 24.496], [8.058, 5.677, 18.63], [4.508, 1.273, 18.397], [3.458, 1.333, 24.865], [2.199, 4.831, 21.175], [7.335, 1.328, 23.396], [3.111, 10.246, 18.646], [3.499, 6.576, 22.91], [7.374, 8.954, 15.094], [8.714, 8.329, 24.87], [3.625, 1.558, 16.488], [2.388, 7.985, 21.204], [3.455, 4.831, 24.871], [5.897, 4.826, 24.92], [3.493, 3.084, 22.91], [6.257, 4.465, 19.644], [4.752, 6.577, 24.496], [3.032, 10.059, 20.726], [2.086, 4.828, 23.394], [9.15, 3.363, 20.77], [8.355, 6.672, 20.686], [4.431, 6.844, 20.998], [6.218, 3.078, 23.106], [10.005, 6.577, 24.492], [2.198, 9.469, 16.183], [4.68, 0.822, 20.384], [0.995, 9.994, 20.124], [8.499, 10.243, 19.317], [8.744, 3.076, 22.912], [1.081, 6.644, 20.082], [8.626, 1.424, 18.118], [7.335, 4.828, 23.396], [3.366, 3.243, 20.806], [8.747, 10.076, 22.912], [0.648, 4.828, 24.917], [10.22, 9.237, 16.502], [9.636, 10.111, 20.944], [0.648, 1.326, 24.923], [5.904, 8.329, 24.922], [6.221, 10.076, 23.104], [4.747, 3.078, 24.494], [7.719, 3.345, 16.959], [7.34, 1.022, 21.37], [6.223, 6.579, 23.109], [4.755, 10.076, 24.494], [0.971, 10.078, 23.108], [3.498, 10.074, 22.913], [1.079, 7.779, 18.5], [8.748, 6.579, 22.91], [4.844, 8.806, 20.754], [2.09, 8.329, 23.396], [2.084, 1.328, 23.397], [2.422, 1.427, 21.371], [7.59, 4.775, 21.295], [0.974, 6.579, 23.102], [2.708, 3.126, 13.979], [9.998, 3.076, 24.496], [0.092, 0.984, 17.903], [7.339, 8.328, 23.397], [0.654, 8.326, 24.919], [4.836, 4.722, 21.085], [1.465, 3.014, 16.324], [9.951, 1.573, 20.94], [1.063, 3.314, 18.025], [4.752, 3.129, 19.151], [8.362, 0.798, 16.259], [8.027, 0.58, 13.601], [6.108, 3.786, 12.465], [7.581, 8.552, 21.255], [6.296, 0.516, 18.372], [10.003, 5.286, 20.553], [2.551, 1.668, 15.08], [5.404, 5.016, 13.447], [1.358, 4.972, 18.446], [7.227, 5.901, 15.523], [8.14, 5.036, 16.913], [5.604, 9.05, 15.444], [9.243, 6.447, 13.69], [4.356, 6.494, 17.55], [5.626, 2.278, 13.021], [1.046, 0.827, 14.903], [9.764, 5.101, 16.453], [2.323, 2.533, 19.017], [5.904, 0.331, 15.411], [7.568, 5.906, 13.684], [0.813, 7.234, 15.061], [0.784, 9.081, 15.113], [6.233, 6.573, 20.073], [9.953, 9.382, 13.743], [0.747, 4.803, 14.039], [3.285, 5.989, 16.369]]}, "run_times": ["melt and quench of 2 cells with the learned potential PET-MAD, 64 runs (174 atoms): 2,381 to 6,620 s each on 4 vCPUs (AMD EPYC, Intel Xeon).", "r²SCAN relaxation, 127 runs (174 atoms): 99 to 1,526 s each on 16 vCPUs (AMD EPYC, Intel Xeon).", "HSE06 single point, 4 runs (174 atoms): 614 to 946 s each on 16 vCPUs (AMD EPYC, Intel Xeon)."]}